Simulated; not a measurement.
{"formula": "Ge4TeSe3", "space_group": "R3m", "property": "point defect", "of": {"defect": "Ga on Ge's site", "site": ["Ge", "9b", 0.1599, 0.8401, 0.3338]}, "method": {"name": "r²SCAN+rVV10 supercell at one k-point, searched from several starting structures in PBEsol, corrected for its size, and set against HSE06's band edges, with the energies of the states that are stable or nearly so from a larger supercell of 96 atoms", "program": "VASP 6.6.1, with our DFT code for the band edges and the permittivity, and pydefect 0.10.1 for the correction", "known_error": "Twenty donors' levels were 0.15 eV from measured ones on average, but the seven deeper than 0.1 eV were 0.4 off and the worst 1.4; formation energies were 0.5 eV off for Schottky and Frenkel pairs, nearly all in halides, and a like calculation of neutral oxygen vacancies was 0.8 eV off; those tests had no larger supercell."}, "notes": ["The remaining notes are on the crystal's structure and ground state.", "The ground state's two gaps alone don't show whether spin–orbit coupling has inverted the bands.", "With spin–orbit coupling a gap in r²SCAN+rVV10 is usually too narrow, unless the bands are inverted, so it needn't be nearer the real one than the gap without."], "caution": "Some of these results are doubtful; see the notes after them.", "structure": {"cell": {"a": 7.955, "c": 10.702}, "sites": [["Ge", "3a", 0, 0, 0], ["Ge", "9b", 0.1599, 0.8401, 0.3338], ["Te", "3a", 0, 0, 0.5296], ["Se", "9b", 0.1672, 0.8328, 0.8763]], "relaxed_in": "r²SCAN+rVV10", "starting_structure": "an ordered model of a disordered alloy, made by putting other elements into a structure from the Materials Project or the Crystallography Open Database and relaxing it with the learned potential PET-OMat"}, "values": {"host_band_gap_eV": 0.36, "stable_charges": [1, -1], "further_charges_may_be_stable": true, "transition_levels": [{"charges": "+1/-1", "above_valence_band_eV": 0.02, "below_conduction_band_eV": 0.35}], "formation_energy_with_fermi_level_at_valence_band_top_eV": {"+1": 0.81, "0": 0.85, "-1": 0.85}, "formation_energy_with_fermi_level_in_mid_gap_eV": 0.67, "growth_for_these_energies": {"favours_the_defect": "most", "chemical_potentials_from_elements_at_0_K_eV": {"Ga": -1.01, "Ge": 0.0}, "in_equilibrium_with": ["the phases into which the crystal would decompose, in its place", "elemental Ge", "solid GeTe from Alexandria", "solid Ga₂Se₃ from the Materials Project"]}}, "ground_state": {"method": "r²SCAN+rVV10", "program": "our DFT code", "energy_above_hull_meV_per_atom": 65, "magnetic_order": "none"}, "notes_on_the_results": {"notes": ["Charges from +1 to −1 were calculated, in a supercell of 48 atoms whose images lie 9.9 Å apart. There, at one mean-value k-point, away from Γ, VASP relaxed 24 defect structures with PBEsol, and then, with r²SCAN+rVV10, the best at each charge that the defect held. A relaxation stops, often at its first step in the second functional, once it is predicted to gain under 4 meV more in the first or 8 meV in the second, and that gain is counted. One that runs out of steps may have up to 50 meV left. The size correction (after Kumagai and Oba) uses a static permittivity of 30 to 68 by axis, from our DFT code's perturbation theory with r²SCAN. That functional gives this crystal a direct gap of only 0.25 eV, so the permittivity is a rough one, from a coarse k-mesh that avoids the points of high symmetry. Each of two sites of Ge had its own search through the charges. The numbers here are for the site Ge2, on which the defect costs least in r²SCAN+rVV10, to within 0.05 eV, at a charge of +1.", "Aligned by the mean electrostatic potential, HSE06's valence-band top lies 0.03 eV below r²SCAN+rVV10's, and its conduction-band bottom 0.11 eV above r²SCAN+rVV10's, whose gap is 0.22 eV with the supercell's settings. These values leave out spin–orbit coupling, which narrows the ground state's gap by 0.11 eV. Unless it is said below, a deep level stays put while those edges move, so its depth changes by that edge's shift.", "With r²SCAN+rVV10, VASP also relaxed the states that are stable or nearly so in a larger supercell, of 96 atoms whose images lie 14.1 Å apart, and corrected them likewise. That changed their energies by +0.42 eV at +1, +0.10 eV at 0 and +0.01 eV at −1. The results include those changes, while the structures and any other state's energy are the first cell's. Counting from the valence-band top, the first cell alone gave (+1/−1) at 0.22 eV. A still larger cell might move (+1/−1) by up to as much again, either way.", "The level (+1/−1) takes more than one electron at once, but there the charge 0 lies 0.02 eV higher, so near that a negative U isn't shown.", "At a charge of −1, it has 4 Se at 2.71 to 3.20 Å and 2 Te at 2.92 to 2.96 Å, where Ge had 4 Se at 2.61 to 3.24 Å and 2 Te at 2.81 to 3.04 Å. At a charge of +1, it has 2 Se at 2.49 Å and 2 Te at 2.59 to 2.64 Å, where Ge had 2 Se at 2.61 Å and 2 Te at 2.81 to 3.04 Å, and lies 0.7 Å off the site, and one Te atom has moved 0.8 Å towards the defect's site.", "These energies put the crystal 65 meV per atom above its competing phases of other formulas, so it is taken as level with them, which narrows the chemical potentials' range or fixes them.", "Not every starting structure settled in the search for a distortion that traps an electron at a charge of +1, so a lower state at a charge of 0 may have been missed.", "The levels on the other site are only for information, and are from r²SCAN+rVV10's energies in the first supercell, counted from HSE06's valence-band top. On Ge1 it costs 0.01 eV more in mid-gap, and has (0/−1) shallow, under 0.01 eV from the valence-band top by a hydrogen-like model.", "No growth is in equilibrium with so unstable a crystal. Its own atoms' chemical potentials are on average 0.07 eV higher than those that are used, and one element's may be several times that, which would shift the formation energies, but not the levels.", "The level (+1/−1) lies so near the valence-band top that the charge +1 may not be stable. Only the nearest neighbours are listed, so longer bonds may be left out. An element's sites are numbered in the order in which the structure lists them.", "The remaining notes are on the crystal's structure and ground state.", "In r²SCAN+rVV10, a gap as narrow as this crystal's is often half the real one, or less."]}, "run_times": {"this_property": ["Our DFT code, r²SCAN single point, 2 runs (8 atoms): 5 s (54 k-points) and 8 s (200 k-points) on 4 vCPUs (AMD EPYC).", "Our DFT code, r²SCAN single point with band energies, 5 runs (8 atoms): from 7 s (112 k-points, bands at 27 k-points) to 14 s (112 k-points, bands at 101 k-points) on 4 vCPUs (AMD EPYC), summing to 44 s.", "Our DFT code, HSE06 single point with band energies, 3 runs (8 atoms, 108 k-points, bands at 3 k-points): 64 to 75 s each on 16 vCPUs (AMD EPYC), summing to 3.5 min.", "Our DFT code, r²SCAN DFPT permittivity and Born charges with their ground state (8 atoms, 50 k-points): 2.8 min on 4 vCPUs (AMD EPYC).", "Our DFT code, r²SCAN DFPT Γ-point phonons with their ground state (8 atoms, 50 k-points): 23 s on 16 vCPUs (AMD EPYC).", "pydefect, finite-size charge corrections, 24 runs: 2 to 3 s each on 4 vCPUs, summing to 50 s.", "Its runs, timed or not, include those on the perfect crystal, and any on an element, but not those behind its hull of competing phases."]}}